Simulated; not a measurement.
{"formula": "Mg5RhAu4", "space_group": "P4/mmm", "property": "relaxed structure and formation energy", "method": {"name": "r²SCAN", "program": "dft", "known_error": "On alloys and other crystals with few anions or none in our tests, it missed measured formation enthalpies by 0.05 eV per atom and volumes by 1.5% on average. Its competing phases and elements may have used any of our builds. Put on one zero, their energies agreed within 0.13 meV per atom in nine of ten, but about one magnetic run in fifty ended in another state."}, "notes": ["A learned potential took the relaxation's first steps, and DFT finished it. No distortion of lower symmetry was looked for, except any that an order of spins or orbitals brings, so the crystal may be unstable against one.", "The values with spin–orbit coupling rest on a further run, with no atom moved. All the others leave it out.", "The hull is built from a list of measured and predicted phases of these elements, in the same method. Most of those were relaxed by a learned potential and then loosely by DFT, which in a few left the potential's cell as it was.", "In our tests the cohesive energies of 22 transition metals missed by 0.4 eV per atom on average, and a compound carries its elements' errors in proportion.", "The states at the Fermi level are averaged over about 0.1 eV.", "A label such as Mg1 counts that element's sites, in the structure's order.", "The formation energy is relative to hcp Mg, fcc Rh and fcc Au.", "Our list of phases has no other structure of this formula, so none was compared."], "structure": {"cell": {"a": 3.241, "c": 16.066}, "sites": [["Mg", "1a", 0, 0, 0], ["Mg", "2g", 0, 0, 0.2061], ["Mg", "2g", 0, 0, 0.4108], ["Rh", "1d", 0.5, 0.5, 0.5], ["Au", "2h", 0.5, 0.5, 0.1045], ["Au", "2h", 0.5, 0.5, 0.3091]], "relaxed_in": "r²SCAN", "before_relaxation": {"source": "a calculated one from the Alexandria database", "space_group": "P4/mmm", "cell": {"a": 3.309, "c": 15.9}, "sites": [["Mg", "1a", 0, 0, 0], ["Mg", "2g", 0, 0, 0.2046], ["Mg", "2g", 0, 0, 0.4101], ["Rh", "1d", 0.5, 0.5, 0.5], ["Au", "2h", 0.5, 0.5, 0.1043], ["Au", "2h", 0.5, 0.5, 0.3074]]}}, "values": {"formation_energy_eV_per_atom": -0.596, "energy_above_hull_meV_per_atom": 6, "cohesive_energy_eV_per_atom": 3.36, "band_gap_eV": 0.0, "states_at_fermi_level_per_eV_per_atom": 0.28, "unenhanced_sommerfeld_coefficient_mJ_per_K2_per_mol_of_atoms": 0.66, "density_g_per_cm3": 9.96, "volume_Å3_per_atom": 16.88, "magnetic_order": "none", "formation_energy_with_spin_orbit_eV_per_atom": -0.602, "band_gap_with_spin_orbit_eV": 0.0, "states_at_fermi_level_with_spin_orbit_per_eV_per_atom": 0.28, "dimensions_of_bonding": 3, "is_polar": false, "nearest_neighbours_Å": {"Mg–Rh": 2.7, "Mg–Au": 2.81}, "neighbours": {"Mg1": "8 Au at 2.84 Å and 6 Mg (4 at 3.24 and 2 at 3.31 Å)", "Mg2": "8 Au (4 at 2.81 and 4 at 2.83 Å) and 6 Mg (4 at 3.24, 1 at 3.29 and 1 at 3.31 Å)", "Mg3": "4 Rh at 2.70 Å, 4 Au at 2.82 Å and 6 Mg (1 at 2.87, 4 at 3.24 and 1 at 3.29 Å)", "Rh": "8 Mg at 2.70 Å and 2 Au at 3.07 Å", "Au1": "8 Mg (4 at 2.81 and 4 at 2.84 Å) and 6 Au (4 at 3.24, 1 at 3.29 and 1 at 3.36 Å)", "Au2": "8 Mg (4 at 2.82 and 4 at 2.83 Å), 1 Rh at 3.07 Å and 5 Au (4 at 3.24 and 1 at 3.29 Å)"}, "shortest_distances_of_other_pairs_Å": {"Rh–Rh": 3.24}, "lowest_mixture_of_other_formulas": [{"formula": "MgAu", "space_group": "Pm-3m", "share_of_atoms": 0.6, "formation_energy_eV_per_atom": -0.61, "structure_is_from": "the Materials Project"}, {"formula": "Mg2RhAu", "space_group": "P4/mmm", "share_of_atoms": 0.4, "formation_energy_eV_per_atom": -0.59, "structure_is_from": "OQMD"}], "energy_above_that_mixture_meV_per_atom": 6}, "notes_on_the_results": {"notes": ["The relaxed crystal is itself among the listed phases, one from Alexandria.", "No lower state came from starting with parallel or opposed spins."]}, "run_times": {"relaxation_and_ground_state": ["The learned potential PET-MAD, first guess at the structure, which DFT may not use (10 atoms): 12 s on 4 vCPUs (AMD EPYC).", "r²SCAN single point, 6 runs (10 atoms): from 11 s (256 k-points, light settings) to 20 s (512 k-points) on 4 vCPUs (AMD EPYC), summing to 84 s.", "r²SCAN single point, 4 runs (20 atoms, 128 k-points, spin-polarised, light settings): 9 to 13 s each on 16 vCPUs (AMD EPYC), summing to 47 s.", "r²SCAN relaxation, 2 runs (10 atoms, 5 steps): 6 s (256 k-points) and 16 s (512 k-points) on 16 vCPUs (AMD EPYC).", "r²SCAN single point with band energies (10 atoms, 288 k-points, bands at 141 k-points): 8 s on 16 vCPUs (AMD EPYC).", "r²SCAN single point with density of states (10 atoms, 162 k-points, 1,296-point k-mesh for the density of states): 15 s on 4 vCPUs (AMD EPYC).", "r²SCAN+SOC single point with density of states (10 atoms, 162 k-points, 1,296-point k-mesh for the density of states): 26 s on 16 vCPUs (AMD EPYC).", "Together these used 35 vCPU-minutes."]}}